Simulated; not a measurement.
{"formula": "C14H12O6S3", "space_group": "C2/c", "property": "Bader charges", "method": {"name": "r²SCAN+rVV10, with Bader's analysis of the density", "program": "our DFT code", "known_error": "In our tests on over 100 crystals, our DFT code's and VASP's mean charges of an element differed by 0.01 e in the median, and by about 0.3 e at most, in perchlorates, where our DFT code's match a calculation with all the electrons."}, "notes": ["Sites are numbered by element in the order of the structure's list, and are given only where an element's atoms differ by 0.05 e or more.", "A Bader charge is not an oxidation state: in a salt it's usually smaller, and in an alloy it also counts how the atoms share the space.", "Our own script averages the atoms' charges, and gives any maximum of the density on a bond between two like atoms of a non-metal or metalloid to those atoms."], "caution": "The crystal's structure or ground state is in some doubt; see the notes after the results.", "values": {"mean_charges_e": {"C": 0.22, "H": 0.06, "O": -1.24, "S": 1.21}, "charges_of_unlike_sites_e": {"C1": -0.23, "C2": -0.17, "C3": 0.05, "C4": -0.2, "C5": 1.68, "C6": 0.0, "C7": 0.42, "H1": 0.14, "H2": 0.02, "H3": 0.03, "H4": 0.04, "H5": 0.04, "H6": 0.07, "O1": -1.35, "O2": -1.14, "O3": -1.22, "S1": 2.71, "S2": 0.45}, "mean_basin_volumes_Å3": {"C": 8.9, "H": 6.6, "O": 16.9, "S": 17.7}}, "structure": {"cell": {"a": 24.774, "b": 7.072, "c": 8.529, "beta": 103.97}, "sites": [["C", "8f", 0.0235, 0.019, 0.3183], ["C", "8f", 0.0408, 0.1988, 0.3739], ["C", "8f", 0.0874, 0.2005, 0.504], ["C", "8f", 0.105, 0.0178, 0.5467], ["C", "8f", 0.1519, 0.0356, 0.1797], ["C", "8f", 0.1922, 0.4955, 0.3546], ["C", "8f", 0.1989, 0.2862, 0.3369], ["H", "8f", 0.1071, 0.3241, 0.5677], ["H", "8f", 0.1521, 0.4699, 0.8793], ["H", "8f", 0.1952, 0.4304, 0.7451], ["H", "8f", 0.1958, 0.2072, 0.4443], ["H", "8f", 0.2251, 0.4509, 0.954], ["H", "8f", 0.2383, 0.2516, 0.3081], ["O", "8f", 0.0352, 0.4807, 0.1698], ["O", "8f", 0.1543, 0.2225, 0.2034], ["O", "8f", 0.1841, 0.0776, 0.7592], ["S", "4e", 0, 0.3746, 0.25], ["S", "8f", 0.0644, 0.1516, 0.9268]], "relaxed_in": "r²SCAN+rVV10", "starting_structure": "a measured one from the Crystallography Open Database"}, "ground_state": {"method": "r²SCAN+rVV10", "program": "our DFT code", "energy_above_hull_meV_per_atom": 260, "magnetic_order": "none"}, "notes_on_the_results": {"notes": ["The remaining notes are on the crystal's structure and ground state.", "In our tests on crystals of molecules, so narrow a gap in r²SCAN+rVV10 was typically 25 to 40% narrower than HSE06's, which may itself be too narrow."]}, "run_times": {"this_property": ["Our DFT code, r²SCAN+rVV10 single point with Bader charges (70 atoms, 64 k-points): 44 s on 16 vCPUs (Intel Xeon)."]}}